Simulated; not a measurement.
{"formula": "Ti3GeC2", "space_group": "P6_3/mmc", "property": "optical phonons", "units": {"highest phonon at Γ without LO–TO splitting": "cm⁻¹", "highest phonon at Γ with LO–TO splitting": "cm⁻¹"}, "notes": ["The starting structure is a calculated one from the Materials Project, with 12 atoms in the primitive cell.", "Each ground state has the lowest of a few collinear magnetic orders, which needn't be the real crystal's.", "A method without structure_from relaxed the crystal itself. Its time sums all of its runs on this crystal, with any search of magnetic orders. A method with structure_from starts from that ground state, whose runs its time leaves out, and so does one with relaxed_again_from, which then relaxes the crystal by its own method. Runs on elements and free atoms, which many crystals share, are mostly left out too. Machines differ, so like runs' times can differ severalfold. K-points are counted before symmetry."], "calculated": {"learned potentials": [{"method": "PET-MAD, harmonic, on a structure that the potential relaxed and DFT didn't", "program": "the learned potential PET-MAD", "relaxed_again_from": "r²SCAN", "calculation": "harmonic phonons in a learned potential", "notes": ["A mode with * that lies below the lowest calculated one may be the interpolation's own error."], "caution": "Some of these results are doubtful; see the notes after them.", "values": {"highest phonon at Γ without LO–TO splitting": 631}, "vCPU_hours": 0.064, "longest_run": "phonopy, phonon spectrum and thermal properties from given force constants (12 atoms): 1 s on 4 vCPUs (AMD EPYC)", "notes_on_the_results": {"notes": ["Stability: there are imaginary modes at 2 of the 8 wavevectors that were calculated.", "The interpolation between the waves goes down to 40i cm⁻¹, which may be its own error.", "With every imaginary mode, which is 0.6% of all, taken as a real one of the same size, the sums over the zone give a mean frequency of 346 cm⁻¹, a zero-point energy of 64.3 meV per atom, and at 298 K an entropy of 20.0 and a heat capacity of 19.4 J/(K·mol of atoms)."]}}, {"method": "PET-OMAD, harmonic, on a structure that the potential relaxed and DFT didn't", "program": "the learned potential PET-OMAD", "relaxed_again_from": "r²SCAN", "calculation": "harmonic phonons in a learned potential", "values": {"highest phonon at Γ without LO–TO splitting": 666}, "vCPU_hours": 0.04, "longest_run": "phonopy, phonon spectrum and thermal properties from given force constants (12 atoms): 1 s on 4 vCPUs (AMD EPYC)"}, {"method": "PET-OMat, harmonic, on a structure that the potential relaxed and DFT didn't", "program": "the learned potential PET-OMat", "relaxed_again_from": "r²SCAN", "calculation": "harmonic phonons in a learned potential", "values": {"highest phonon at Γ without LO–TO splitting": 648}, "vCPU_hours": 0.041, "longest_run": "phonopy, phonon spectrum and thermal properties from given force constants (12 atoms): 1 s on 4 vCPUs (AMD EPYC)"}], "the local density approximation": [{"method": "LDA", "program": "our DFT code", "structure_from": "LDA", "calculation": "lattice dynamics at Γ", "qualified_as": {"highest phonon at Γ with LO–TO splitting": "the same as without the splitting, since it is a metal in LDA"}, "values": {"highest phonon at Γ without LO–TO splitting": 692, "highest phonon at Γ with LO–TO splitting": 692}, "vCPU_hours": 0.65, "longest_run": "Our DFT code, LDA DFPT Γ-point phonons with their ground state (12 atoms, 768 k-points): 2.5 min on 16 vCPUs (AMD EPYC)"}], "GGAs": [{"method": "AM05", "program": "VASP 6.6.1", "structure_from": "AM05", "calculation": "lattice dynamics at Γ", "qualified_as": {"highest phonon at Γ with LO–TO splitting": "the same as without the splitting, since it is a metal in AM05"}, "values": {"highest phonon at Γ without LO–TO splitting": 681, "highest phonon at Γ with LO–TO splitting": 681}}, {"method": "BLYP", "program": "our DFT code", "structure_from": "BLYP", "calculation": "lattice dynamics at Γ", "qualified_as": {"highest phonon at Γ with LO–TO splitting": "the same as without the splitting, since it is a metal in BLYP"}, "values": {"highest phonon at Γ without LO–TO splitting": 628, "highest phonon at Γ with LO–TO splitting": 628}, "vCPU_hours": 0.98, "longest_run": "Our DFT code, BLYP DFPT Γ-point phonons with their ground state (12 atoms, 768 k-points): 3.7 min on 16 vCPUs (AMD EPYC)"}, {"method": "PBE", "program": "our DFT code", "structure_from": "PBE", "calculation": "lattice dynamics at Γ", "qualified_as": {"highest phonon at Γ with LO–TO splitting": "the same as without the splitting, since it is a metal in PBE"}, "values": {"highest phonon at Γ without LO–TO splitting": 658, "highest phonon at Γ with LO–TO splitting": 658}, "vCPU_hours": 0.79, "longest_run": "Our DFT code, PBE DFPT Γ-point phonons with their ground state (12 atoms, 768 k-points): 3.0 min on 16 vCPUs (AMD EPYC)"}, {"method": "PBEsol", "program": "our DFT code", "structure_from": "PBEsol", "calculation": "lattice dynamics at Γ", "qualified_as": {"highest phonon at Γ with LO–TO splitting": "the same as without the splitting, since it is a metal in PBEsol"}, "values": {"highest phonon at Γ without LO–TO splitting": 679, "highest phonon at Γ with LO–TO splitting": 679}, "vCPU_hours": 1.1, "longest_run": "Our DFT code, PBEsol DFPT Γ-point phonons with their ground state (12 atoms, 768 k-points): 4.0 min on 16 vCPUs (Intel Xeon)"}, {"method": "PBEsol, harmonic, on the crystal relaxed again in that", "program": "our DFT code", "relaxed_again_from": "r²SCAN", "calculation": "harmonic phonons", "values": {"highest phonon at Γ without LO–TO splitting": 679}, "vCPU_hours": 22, "longest_run": "Our DFT code, PBEsol single point (48 atoms, 256 k-points): 8.9 min on 16 vCPUs (Intel Xeon)"}, {"method": "revPBE", "program": "our DFT code", "structure_from": "revPBE", "calculation": "lattice dynamics at Γ", "qualified_as": {"highest phonon at Γ with LO–TO splitting": "the same as without the splitting, since it is a metal in revPBE"}, "values": {"highest phonon at Γ without LO–TO splitting": 648, "highest phonon at Γ with LO–TO splitting": 648}, "vCPU_hours": 0.53, "longest_run": "Our DFT code, revPBE DFPT Γ-point phonons with their ground state (12 atoms, 768 k-points): 2.0 min on 16 vCPUs (AMD EPYC)"}, {"method": "RPBE", "program": "our DFT code", "structure_from": "RPBE", "calculation": "lattice dynamics at Γ", "qualified_as": {"highest phonon at Γ with LO–TO splitting": "the same as without the splitting, since it is a metal in RPBE"}, "values": {"highest phonon at Γ without LO–TO splitting": 645, "highest phonon at Γ with LO–TO splitting": 645}, "vCPU_hours": 0.74, "longest_run": "Our DFT code, RPBE DFPT Γ-point phonons with their ground state (12 atoms, 768 k-points): 2.8 min on 16 vCPUs (Intel Xeon)"}], "GGAs with dispersion forces": [{"method": "BEEF-vdW", "program": "VASP 6.6.1", "structure_from": "BEEF-vdW", "calculation": "lattice dynamics at Γ", "qualified_as": {"highest phonon at Γ with LO–TO splitting": "the same as without the splitting, since it is a metal in BEEF-vdW"}, "values": {"highest phonon at Γ without LO–TO splitting": 655, "highest phonon at Γ with LO–TO splitting": 655}}, {"method": "optB86b-vdW", "program": "VASP 6.6.1", "structure_from": "optB86b-vdW", "calculation": "lattice dynamics at Γ", "qualified_as": {"highest phonon at Γ with LO–TO splitting": "the same as without the splitting, since it is a metal in optB86b-vdW"}, "values": {"highest phonon at Γ without LO–TO splitting": 669, "highest phonon at Γ with LO–TO splitting": 669}}, {"method": "optB88-vdW", "program": "VASP 6.6.1", "structure_from": "optB88-vdW", "calculation": "lattice dynamics at Γ", "qualified_as": {"highest phonon at Γ with LO–TO splitting": "the same as without the splitting, since it is a metal in optB88-vdW"}, "values": {"highest phonon at Γ without LO–TO splitting": 659, "highest phonon at Γ with LO–TO splitting": 659}}, {"method": "PBE+D3", "program": "our DFT code", "structure_from": "PBE+D3", "calculation": "lattice dynamics at Γ", "qualified_as": {"highest phonon at Γ with LO–TO splitting": "the same as without the splitting, since it is a metal in PBE+D3"}, "values": {"highest phonon at Γ without LO–TO splitting": 683, "highest phonon at Γ with LO–TO splitting": 683}, "vCPU_hours": 1.1, "longest_run": "Our DFT code, PBE+D3 DFPT Γ-point phonons with their ground state (12 atoms, 768 k-points): 4.0 min on 16 vCPUs (AMD EPYC)"}, {"method": "rev-vdW-DF2", "program": "VASP 6.6.1", "structure_from": "rev-vdW-DF2", "calculation": "lattice dynamics at Γ", "qualified_as": {"highest phonon at Γ with LO–TO splitting": "the same as without the splitting, since it is a metal in rev-vdW-DF2"}, "values": {"highest phonon at Γ without LO–TO splitting": 667, "highest phonon at Γ with LO–TO splitting": 667}}, {"method": "revPBE+D3", "program": "our DFT code", "structure_from": "revPBE+D3", "calculation": "lattice dynamics at Γ", "qualified_as": {"highest phonon at Γ with LO–TO splitting": "the same as without the splitting, since it is a metal in revPBE+D3"}, "values": {"highest phonon at Γ without LO–TO splitting": 699, "highest phonon at Γ with LO–TO splitting": 699}, "vCPU_hours": 0.47, "longest_run": "Our DFT code, revPBE+D3 DFPT Γ-point phonons with their ground state (12 atoms, 768 k-points): 1.8 min on 16 vCPUs (AMD EPYC)"}, {"method": "rVV10", "program": "VASP 6.6.1", "structure_from": "rVV10", "calculation": "lattice dynamics at Γ", "qualified_as": {"highest phonon at Γ with LO–TO splitting": "the same as without the splitting, since it is a metal in rVV10"}, "values": {"highest phonon at Γ without LO–TO splitting": 643, "highest phonon at Γ with LO–TO splitting": 643}}, {"method": "vdW-DF-cx", "program": "VASP 6.6.1", "structure_from": "vdW-DF-cx", "calculation": "lattice dynamics at Γ", "qualified_as": {"highest phonon at Γ with LO–TO splitting": "the same as without the splitting, since it is a metal in vdW-DF-cx"}, "values": {"highest phonon at Γ without LO–TO splitting": 676, "highest phonon at Γ with LO–TO splitting": 676}}, {"method": "vdW-DF2", "program": "VASP 6.6.1", "structure_from": "vdW-DF2", "calculation": "lattice dynamics at Γ", "qualified_as": {"highest phonon at Γ with LO–TO splitting": "the same as without the splitting, since it is a metal in vdW-DF2"}, "values": {"highest phonon at Γ without LO–TO splitting": 612, "highest phonon at Γ with LO–TO splitting": 612}}, {"method": "vdW-DF3-opt2", "program": "VASP 6.6.1", "structure_from": "vdW-DF3-opt2", "calculation": "lattice dynamics at Γ", "qualified_as": {"highest phonon at Γ with LO–TO splitting": "the same as without the splitting, since it is a metal in vdW-DF3-opt2"}, "values": {"highest phonon at Γ without LO–TO splitting": 669, "highest phonon at Γ with LO–TO splitting": 669}}], "meta-GGAs": [{"method": "LAK", "program": "VASP 6.6.1", "structure_from": "LAK", "calculation": "lattice dynamics at Γ", "qualified_as": {"highest phonon at Γ with LO–TO splitting": "the same as without the splitting, since it is a metal in LAK"}, "values": {"highest phonon at Γ without LO–TO splitting": 672, "highest phonon at Γ with LO–TO splitting": 672}}, {"method": "MS2", "program": "VASP 6.6.1", "structure_from": "MS2", "calculation": "lattice dynamics at Γ", "qualified_as": {"highest phonon at Γ with LO–TO splitting": "the same as without the splitting, since it is a metal in MS2"}, "values": {"highest phonon at Γ without LO–TO splitting": 682, "highest phonon at Γ with LO–TO splitting": 682}}, {"method": "OFR2", "program": "VASP 6.6.1", "structure_from": "OFR2", "calculation": "lattice dynamics at Γ", "qualified_as": {"highest phonon at Γ with LO–TO splitting": "the same as without the splitting, since it is a metal in OFR2"}, "values": {"highest phonon at Γ without LO–TO splitting": 672, "highest phonon at Γ with LO–TO splitting": 672}}, {"method": "revTPSS", "program": "VASP 6.6.1", "structure_from": "revTPSS", "calculation": "lattice dynamics at Γ", "qualified_as": {"highest phonon at Γ with LO–TO splitting": "the same as without the splitting, since it is a metal in revTPSS"}, "values": {"highest phonon at Γ without LO–TO splitting": 676, "highest phonon at Γ with LO–TO splitting": 676}}, {"method": "r²SCAN", "program": "our DFT code", "structure_from": "r²SCAN", "calculation": "lattice dynamics at Γ", "qualified_as": {"highest phonon at Γ with LO–TO splitting": "the same as without the splitting, since it is a metal in r²SCAN"}, "values": {"highest phonon at Γ without LO–TO splitting": 676, "highest phonon at Γ with LO–TO splitting": 676}, "vCPU_hours": 2.0, "longest_run": "Our DFT code, r²SCAN DFPT Γ-point phonons with their ground state (12 atoms, 768 k-points): 7.5 min on 16 vCPUs (AMD EPYC)"}, {"method": "r²SCAN+D3", "program": "our DFT code", "structure_from": "r²SCAN+D3", "calculation": "lattice dynamics at Γ", "qualified_as": {"highest phonon at Γ with LO–TO splitting": "the same as without the splitting, since it is a metal in r²SCAN+D3"}, "values": {"highest phonon at Γ without LO–TO splitting": 687, "highest phonon at Γ with LO–TO splitting": 687}, "vCPU_hours": 2.4, "longest_run": "Our DFT code, r²SCAN+D3 DFPT Γ-point phonons with their ground state (12 atoms, 768 k-points): 9.1 min on 16 vCPUs (Intel Xeon)"}, {"method": "r²SCAN+D4", "program": "our DFT code", "structure_from": "r²SCAN+D4", "calculation": "lattice dynamics at Γ", "qualified_as": {"highest phonon at Γ with LO–TO splitting": "the same as without the splitting, since it is a metal in r²SCAN+D4"}, "values": {"highest phonon at Γ without LO–TO splitting": 681, "highest phonon at Γ with LO–TO splitting": 681}, "vCPU_hours": 0.46, "longest_run": "Our DFT code, r²SCAN+D4 finite-difference Γ-point phonons with their ground state (12 atoms, 768 k-points): 1.7 min on 16 vCPUs (AMD EPYC)"}, {"method": "r²SCAN+rVV10", "program": "our DFT code", "structure_from": "r²SCAN+rVV10", "calculation": "lattice dynamics at Γ", "qualified_as": {"highest phonon at Γ with LO–TO splitting": "the same as without the splitting, since it is a metal in r²SCAN+rVV10"}, "values": {"highest phonon at Γ without LO–TO splitting": 681, "highest phonon at Γ with LO–TO splitting": 681}, "vCPU_hours": 0.51, "longest_run": "Our DFT code, r²SCAN+rVV10 finite-difference Γ-point phonons with their ground state (12 atoms, 768 k-points): 1.9 min on 16 vCPUs (AMD EPYC)"}, {"method": "r²SCAN, harmonic", "program": "our DFT code", "structure_from": "r²SCAN", "calculation": "harmonic phonons", "qualified_as": {"highest phonon at Γ with LO–TO splitting": "the same as without the splitting, since it is a metal in r²SCAN"}, "values": {"highest phonon at Γ without LO–TO splitting": 675, "highest phonon at Γ with LO–TO splitting": 675}, "vCPU_hours": 71, "longest_run": "Our DFT code, r²SCAN single point (48 atoms, 256 k-points): 30 min on 16 vCPUs (Intel Xeon)"}, {"method": "r²SCAN-L", "program": "VASP 6.6.1", "structure_from": "r²SCAN-L", "calculation": "lattice dynamics at Γ", "qualified_as": {"highest phonon at Γ with LO–TO splitting": "the same as without the splitting, since it is a metal in r²SCAN-L"}, "values": {"highest phonon at Γ without LO–TO splitting": 664, "highest phonon at Γ with LO–TO splitting": 664}}, {"method": "SCAN", "program": "VASP 6.6.1", "structure_from": "SCAN", "calculation": "lattice dynamics at Γ", "qualified_as": {"highest phonon at Γ with LO–TO splitting": "the same as without the splitting, since it is a metal in SCAN"}, "values": {"highest phonon at Γ without LO–TO splitting": 681, "highest phonon at Γ with LO–TO splitting": 681}}], "hybrid functionals": [{"method": "B3LYP", "program": "our DFT code", "structure_from": "B3LYP", "calculation": "lattice dynamics at Γ", "qualified_as": {"highest phonon at Γ with LO–TO splitting": "the same as without the splitting, since it is a metal in B3LYP"}, "values": {"highest phonon at Γ without LO–TO splitting": 675, "highest phonon at Γ with LO–TO splitting": 675}, "vCPU_hours": 17, "longest_run": "Our DFT code, B3LYP finite-difference Γ-point phonons with their ground state (12 atoms, 768 k-points): 32 min on 32 vCPUs (AMD EPYC)"}, {"method": "HSE06", "program": "our DFT code", "structure_from": "HSE06", "calculation": "lattice dynamics at Γ", "qualified_as": {"highest phonon at Γ with LO–TO splitting": "the same as without the splitting, since it is a metal in HSE06"}, "values": {"highest phonon at Γ without LO–TO splitting": 700, "highest phonon at Γ with LO–TO splitting": 700}, "vCPU_hours": 15, "longest_run": "Our DFT code, HSE06 finite-difference Γ-point phonons with their ground state (12 atoms, 768 k-points): 28 min on 32 vCPUs (AMD EPYC)"}, {"method": "HSE06+D3", "program": "our DFT code", "structure_from": "HSE06+D3", "calculation": "lattice dynamics at Γ", "qualified_as": {"highest phonon at Γ with LO–TO splitting": "the same as without the splitting, since it is a metal in HSE06+D3"}, "values": {"highest phonon at Γ without LO–TO splitting": 731, "highest phonon at Γ with LO–TO splitting": 731}, "vCPU_hours": 19, "longest_run": "Our DFT code, HSE06+D3 finite-difference Γ-point phonons with their ground state (12 atoms, 768 k-points): 36 min on 32 vCPUs (Intel Xeon)"}, {"method": "HSEsol", "program": "our DFT code", "structure_from": "HSEsol", "calculation": "lattice dynamics at Γ", "qualified_as": {"highest phonon at Γ with LO–TO splitting": "the same as without the splitting, since it is a metal in HSEsol"}, "values": {"highest phonon at Γ without LO–TO splitting": 713, "highest phonon at Γ with LO–TO splitting": 713}, "vCPU_hours": 13, "longest_run": "Our DFT code, HSEsol finite-difference Γ-point phonons with their ground state (12 atoms, 768 k-points): 23 min on 32 vCPUs (AMD EPYC)"}, {"method": "PBE0", "program": "our DFT code", "structure_from": "PBE0", "calculation": "lattice dynamics at Γ", "qualified_as": {"highest phonon at Γ with LO–TO splitting": "the same as without the splitting, since it is a metal in PBE0"}, "values": {"highest phonon at Γ without LO–TO splitting": 706, "highest phonon at Γ with LO–TO splitting": 706}, "vCPU_hours": 30, "longest_run": "Our DFT code, PBE0 finite-difference Γ-point phonons with their ground state (12 atoms, 768 k-points): 57 min on 32 vCPUs (AMD EPYC)"}, {"method": "r²SCAN0", "program": "our DFT code", "structure_from": "r²SCAN0", "calculation": "lattice dynamics at Γ", "magnetic_order_of_its_ground_state": "ferromagnetic, too faint to trust", "qualified_as": {"highest phonon at Γ with LO–TO splitting": "the same as without the splitting, since it is a metal in r²SCAN0"}, "values": {"highest phonon at Γ without LO–TO splitting": 712, "highest phonon at Γ with LO–TO splitting": 712}, "vCPU_hours": 80, "longest_run": "Our DFT code, r²SCAN0 finite-difference Γ-point phonons with their ground state (12 atoms, 768 k-points, spin-polarised): 2.5 h on 32 vCPUs (Intel Xeon)"}, {"method": "r²SCANh", "program": "our DFT code", "structure_from": "r²SCANh", "calculation": "lattice dynamics at Γ", "magnetic_order_of_its_ground_state": "ferromagnetic, too faint to trust", "qualified_as": {"highest phonon at Γ with LO–TO splitting": "the same as without the splitting, since it is a metal in r²SCANh"}, "values": {"highest phonon at Γ without LO–TO splitting": 691, "highest phonon at Γ with LO–TO splitting": 691}, "vCPU_hours": 34, "longest_run": "Our DFT code, r²SCANh finite-difference Γ-point phonons with their ground state (12 atoms, 768 k-points, spin-polarised): 64 min on 32 vCPUs (AMD EPYC)"}]}, "without_a_value": [{"methods": ["the dielectric response, on r²SCAN in our DFT code"], "why": "Our set-up doesn't run it: A permittivity needs an insulator, and this crystal has no gap, or almost none. That goes by its ground state in r²SCAN, and not by the real crystal."}, {"methods": ["the dielectric response, on HSE06 in our DFT code"], "why": "Our set-up doesn't run it: A permittivity needs an insulator, and this crystal has no gap, or almost none. That goes by its ground state in HSE06, and not by the real crystal."}, {"methods": ["the dielectric response, on HSE06+D3 in our DFT code"], "why": "Our set-up doesn't run it: A permittivity needs an insulator, and this crystal has no gap, or almost none. That goes by its ground state in HSE06+D3, and not by the real crystal."}, {"methods": ["the dielectric response, on HSEsol in our DFT code"], "why": "Our set-up doesn't run it: A permittivity needs an insulator, and this crystal has no gap, or almost none. That goes by its ground state in HSEsol, and not by the real crystal."}, {"methods": ["the dielectric response, on PBE0 in our DFT code"], "why": "Our set-up doesn't run it: A permittivity needs an insulator, and this crystal has no gap, or almost none. That goes by its ground state in PBE0, and not by the real crystal."}, {"methods": ["the dielectric response, on B3LYP in our DFT code"], "why": "Our set-up doesn't run it: A permittivity needs an insulator, and this crystal has no gap, or almost none. That goes by its ground state in B3LYP, and not by the real crystal."}, {"methods": ["the dielectric response, on r²SCANh in our DFT code"], "why": "Our set-up doesn't run it: A permittivity needs an insulator, and this crystal has no gap, or almost none. That goes by its ground state in r²SCANh, and not by the real crystal."}, {"methods": ["the dielectric response, on r²SCAN0 in our DFT code"], "why": "Our set-up doesn't run it: A permittivity needs an insulator, and this crystal has no gap, or almost none. That goes by its ground state in r²SCAN0, and not by the real crystal."}, {"methods": ["the dielectric response, on LDA in our DFT code"], "why": "Our set-up doesn't run it: A permittivity needs an insulator, and this crystal has no gap, or almost none. That goes by its ground state in LDA, and not by the real crystal."}, {"methods": ["the dielectric response, on PBEsol in our DFT code"], "why": "Our set-up doesn't run it: A permittivity needs an insulator, and this crystal has no gap, or almost none. That goes by its ground state in PBEsol, and not by the real crystal."}, {"methods": ["the dielectric response, on RPBE in our DFT code"], "why": "Our set-up doesn't run it: A permittivity needs an insulator, and this crystal has no gap, or almost none. That goes by its ground state in RPBE, and not by the real crystal."}, {"methods": ["the dielectric response, on revPBE in our DFT code"], "why": "Our set-up doesn't run it: A permittivity needs an insulator, and this crystal has no gap, or almost none. That goes by its ground state in revPBE, and not by the real crystal."}, {"methods": ["the dielectric response, on BLYP in our DFT code"], "why": "Our set-up doesn't run it: A permittivity needs an insulator, and this crystal has no gap, or almost none. That goes by its ground state in BLYP, and not by the real crystal."}, {"methods": ["the dielectric response, on revPBE+D3 in our DFT code"], "why": "Our set-up doesn't run it: A permittivity needs an insulator, and this crystal has no gap, or almost none. That goes by its ground state in revPBE+D3, and not by the real crystal."}, {"methods": ["the dielectric response, on r²SCAN+rVV10 in our DFT code"], "why": "Our set-up doesn't run it: A permittivity needs an insulator, and this crystal has no gap, or almost none. That goes by its ground state in r²SCAN+rVV10, and not by the real crystal."}, {"methods": ["the dielectric response, on r²SCAN+D3 in our DFT code"], "why": "Our set-up doesn't run it: A permittivity needs an insulator, and this crystal has no gap, or almost none. That goes by its ground state in r²SCAN+D3, and not by the real crystal."}, {"methods": ["the dielectric response, on r²SCAN+D4 in our DFT code"], "why": "Our set-up doesn't run it: A permittivity needs an insulator, and this crystal has no gap, or almost none. That goes by its ground state in r²SCAN+D4, and not by the real crystal."}, {"methods": ["the dielectric response, on PBE in our DFT code"], "why": "Our set-up doesn't run it: A permittivity needs an insulator, and this crystal has no gap, or almost none. That goes by its ground state in PBE, and not by the real crystal."}, {"methods": ["the dielectric response, on PBE+D3 in our DFT code"], "why": "Our set-up doesn't run it: A permittivity needs an insulator, and this crystal has no gap, or almost none. That goes by its ground state in PBE+D3, and not by the real crystal."}]}